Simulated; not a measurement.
{"formula": "YbCrPoO6", "space_group": "P-31c", "property": "electric field gradients and quadrupole couplings", "method": {"name": "r²SCAN", "program": "dft", "known_error": "In our tests on 74 crystals, none a known magnet or with a U, 83 quadrupole couplings lay typically 10% from the measured ones, but small ones can be far off, and in four salts with nearly degenerate d orbitals Fe's Mössbauer splittings were mostly 1.6 to 3 times too large."}, "notes": ["The gradients are for atoms at rest. Vzz is the tensor's principal value of largest size. A coupling is the size of eQVzz/h, for the isotope's tabulated quadrupole moment Q (Stone, IAEA, INDC(NDS)-0833, 2021).", "Spin–orbit coupling is left out, which can move the gradients at and beside Yb and Po. In our tests it moved some heavy elements' by next to nothing, and Bi's in Bi₂Se₃ by over half.", "We haven't compared a gradient at Po with measurement, so the known error doesn't cover it.", "The remaining notes are on the crystal's structure and ground state.", "Nearly all the compounds of Po from which the hull is built are copies of like elements' compounds, so a missing competing phase is likelier than usual.", "r²SCAN binds trivalent Yb too weakly, by about 0.6 eV for each Yb atom beyond its usual error, and divalent YbCl₂ by 0.4, in our tests against measurement. It also puts Yb's filled 4f levels too high, which narrows the gap of a compound of divalent Yb or closes it.", "Beside the open 4f shell of trivalent Ce, Eu or Yb, the gap in r²SCAN usually opens at the 4f levels, and was 4 to 8 times too narrow in our tests on five oxides.", "r²SCAN can choose the wrong magnetic order, or give one to a crystal that really has none."], "caution": "Some of these results are doubtful; see the notes after them.", "structure": {"cell": {"a": 5.245, "c": 9.542}, "sites": [["Yb", "2b", 0, 0, 0], ["Cr", "2c", "1/3", "2/3", 0.25], ["Po", "2d", "2/3", "1/3", 0.25], ["O", "12i", -0.0207, 0.3441, 0.6362]], "relaxed_in": "r²SCAN", "starting_structure": "a guess, made by putting other elements into another crystal's structure, with its cell estimated from like compounds, by learned potentials and a fit to DFT's volumes"}, "values": {"sites": {"Yb": {"Vzz_1e21_V_per_m2": null}, "Cr": {"Vzz_1e21_V_per_m2": -0.43, "asymmetry": 0.98, "isotope": "53Cr", "quadrupole_coupling_size_MHz": 1.56, "highest_NQR_line_MHz": 0.895}, "Po": {"Vzz_1e21_V_per_m2": 10.9, "asymmetry": 0.41}, "O": {"Vzz_1e21_V_per_m2": 9.94, "asymmetry": 0.81, "Vzz_axis": "towards a neighbouring Po", "isotope": "17O", "quadrupole_coupling_size_MHz": 6.16, "highest_NQR_line_MHz": 1.68}}}, "ground_state": {"method": "r²SCAN", "program": "dft", "energy_above_hull_meV_per_atom": 154, "magnetic_order": "antiferromagnetic"}, "notes_on_the_results": {"notes": ["In 10²¹ V/m², Vzz comes out as −3.69 (asymmetry 0.51) at Yb. That isn't given as a value, since the f shell may be partly filled, and this calculation can't be relied on for which of its orbitals are filled.", "By Löwdin's projections, O's p orbital along the axis of Vzz holds 1.48 electrons, and the two across it 1.75 each on average. These counts move charge from anions to cations, so they compare only between sites with like neighbours, and to about 0.03 electron. In our tests such counts followed large changes of a gradient, but not always those of about 10%.", "The gradients are those of the magnetic state, whose order, uneven filling of the orbitals or slight distortion can give a site a gradient or an asymmetry that the structure's symmetry forbids. Where it makes a site's atoms differ, the largest is given. Vzz runs from +9.50 to +9.94 at O. An NQR line leaves out the hyperfine field of that order, which would split it.", "Where the asymmetry is near 1, Vzz's sign and axis say little.", "The remaining notes are on the crystal's structure and ground state.", "In its magnetic order, a distortion strains the crystal by up to 0.3% and shifts atoms by up to 0.02 Å, which is averaged out in the structure that is given.", "The ground state's band edges weren't searched for again with spin–orbit coupling, so its gap with that may be too wide."]}, "run_times": {"this_property": ["r²SCAN single point with electric field gradients (36 atoms, 90 k-points, spin-polarised): 16 min on 16 vCPUs (Intel Xeon).", "r²SCAN single point (36 atoms, 90 k-points, spin-polarised): 14 min on 16 vCPUs (Intel Xeon).", "Together these used 8.2 vCPU-hours."]}}